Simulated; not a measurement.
{"formula": "Sr4Sn2Bi5", "space_group": "P2/m", "property": "electric field gradients and quadrupole couplings", "method": {"name": "r²SCAN+rVV10", "program": "dft", "known_error": "In our tests on 74 crystals, 83 quadrupole couplings of various elements lay typically 10% from the measured ones, and within 25% four times in five, though small ones can be far off."}, "notes": ["The gradients are for atoms at rest. Vzz is the tensor's principal value of largest size. A coupling is the size of eQVzz/h, for the isotope's tabulated quadrupole moment Q (Stone, IAEA, INDC(NDS)-0833, 2021, and for Bi arXiv:2503.19488). A site's number counts its element's sites in the structure's order. The gradients are calculated with harder PAW data than usual, which can change the gradients at elements other than Bi by about a tenth.", "Spin–orbit coupling is left out, which can move the gradients at and beside Sn and Bi. In our tests it moved some heavy elements' by next to nothing, and Bi's in Bi₂Se₃ by over half."], "caution": "Some of these results are doubtful; see the notes after them.", "values": {"sites": {"Sr1": {"Vzz_1e21_V_per_m2": 0.9, "asymmetry": 0.18, "isotope": "87Sr", "quadrupole_coupling_size_MHz": 6.63, "highest_NQR_line_MHz": 1.1}, "Sr2": {"Vzz_1e21_V_per_m2": 2.62, "asymmetry": 0.62, "isotope": "87Sr", "quadrupole_coupling_size_MHz": 19.3, "highest_NQR_line_MHz": 3.12}, "Sn": {"Vzz_1e21_V_per_m2": -15.3, "asymmetry": 0.57}, "Bi1": {"Vzz_1e21_V_per_m2": 85.7, "asymmetry": 0.82, "Vzz_axis": "at 20° to its shortest bond (to Bi)", "isotope": "209Bi", "quadrupole_coupling_size_MHz": 874, "highest_NQR_line_MHz": 137}, "Bi2": {"Vzz_1e21_V_per_m2": -68.2, "asymmetry": 0.1, "Vzz_axis": "along b", "isotope": "209Bi", "quadrupole_coupling_size_MHz": 696, "highest_NQR_line_MHz": 116}, "Bi3": {"Vzz_1e21_V_per_m2": -78.4, "asymmetry": 0.92, "Vzz_axis": "along b", "isotope": "209Bi", "quadrupole_coupling_size_MHz": 800, "highest_NQR_line_MHz": 124}}}, "structure": {"cell": {"a": 8.286, "b": 4.755, "c": 9.645, "beta": 96.72}, "sites": [["Sr", "2m", 0.2591, 0, 0.586], ["Sr", "2m", 0.2791, 0, 0.1151], ["Sn", "2n", 0.4106, 0.5, 0.3652], ["Bi", "1b", 0, 0.5, 0], ["Bi", "2n", 0.0346, 0.5, 0.3355], ["Bi", "2n", 0.3526, 0.5, 0.8549]], "relaxed_in": "r²SCAN+rVV10", "starting_structure": "a calculated one from the Alexandria database"}, "ground_state": {"method": "r²SCAN+rVV10", "program": "dft", "energy_above_hull_meV_per_atom": 54, "magnetic_order": "none"}, "notes_on_the_results": {"notes": ["At Bi1, a coarser mesh of k-points changes the gradient by 8%.", "At Bi2, a coarser mesh of k-points changes the gradient by 10%.", "By Löwdin's projections, Bi1's p orbital along the axis of Vzz holds 0.89 electrons, and the two across it 1.31 each on average; Bi2's p orbital along the axis of Vzz holds 1.36 electrons, and the two across it 0.99 each on average; Bi3's p orbital along the axis of Vzz holds 1.39 electrons, and the two across it 1.00 each on average. These counts move charge from anions to cations, so they compare only between sites with like neighbours, and to about 0.03 electron. In our tests such counts followed large changes of a gradient, but not always those of about 10%.", "At Sr1, Sr2 and Sn, a coarser mesh of k-points may change the gradient by up to a quarter, or by 0.04 × 10²¹ V/m² where it is small.", "Where the asymmetry is near 1, Vzz's sign and axis say little."]}, "run_times": {"this_property": ["r²SCAN+rVV10 single point with electric field gradients, 2 runs (11 atoms, 800 eV cutoff): 47 s (240 k-points) and 68 s (504 k-points) on 16 vCPUs (AMD EPYC).", "r²SCAN+rVV10 single point (11 atoms, 240 k-points): 19 s on 16 vCPUs (AMD EPYC).", "Together these used 36 vCPU-minutes."]}}